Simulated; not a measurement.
{"formula": "RhP", "space_group": "Pnma", "property": "relaxed structure and formation energy", "method": {"name": "r²SCAN", "program": "dft", "known_error": "On compounds other than oxides and halides in our tests, it missed measured formation enthalpies by 0.06 eV per atom and volumes by 1.6% on average. Its competing phases and elements may have used any of our builds. Put on one zero, their energies agreed within 0.13 meV per atom in nine of ten, but about one magnetic run in fifty ended in another state."}, "notes": ["A learned potential took the relaxation's first steps, and DFT finished it. No distortion of lower symmetry was looked for, except any that an order of spins or orbitals brings, so the crystal may be unstable against one.", "The hull is built from a list of measured and predicted phases of these elements, in the same method. Most of those were relaxed by a learned potential and then loosely by DFT, which in a few left the potential's cell as it was.", "In our tests the cohesive energies of 22 transition metals missed by 0.4 eV per atom on average, and a compound carries its elements' errors in proportion.", "The states at the Fermi level are averaged over about 0.1 eV.", "The formation energy is relative to fcc Rh and black P (measured enthalpies usually start from red P or else from white P, which lies higher).", "Our list of phases has no other structure of this formula, so none was compared."], "structure": {"cell": {"a": 5.493, "b": 3.467, "c": 5.851}, "sites": [["Rh", "4c", 0.0074, 0.25, 0.1981], ["P", "4c", 0.306, 0.25, 0.9167]], "relaxed_in": "r²SCAN", "before_relaxation": {"source": "a calculated one from the Open Quantum Materials Database", "space_group": "Pnma", "cell": {"a": 5.526, "b": 3.482, "c": 5.9}, "sites": [["Rh", "4c", 0.0024, 0.25, 0.1978], ["P", "4c", 0.307, 0.25, 0.9171]]}}, "values": {"formation_energy_eV_per_atom": -0.688, "energy_above_hull_meV_per_atom": 104, "cohesive_energy_eV_per_atom": 5.1, "band_gap_eV": 0.0, "states_at_fermi_level_per_eV_per_atom": 0.41, "unenhanced_sommerfeld_coefficient_mJ_per_K2_per_mol_of_atoms": 0.96, "density_g_per_cm3": 7.98, "volume_Å3_per_atom": 13.93, "magnetic_order": "none", "dimensions_of_bonding": 3, "is_polar": false, "nearest_neighbours_Å": {"Rh–P": 2.32}, "neighbours": {"Rh": "6 P at 2.32 to 2.53 Å and 4 Rh (2 at 2.81 and 2 at 2.90 Å) [RhP₆ octahedron, angles 73 to 107°]", "P": "6 Rh at 2.32 to 2.53 Å"}, "lowest_mixture_of_other_formulas": [{"formula": "RhP2", "space_group": "P2_1/c", "share_of_atoms": 0.5, "formation_energy_eV_per_atom": -0.741, "structure_is_from": "the Materials Project"}, {"formula": "Rh2P", "space_group": "Fm-3m", "share_of_atoms": 0.5, "formation_energy_eV_per_atom": -0.844, "structure_is_from": "the Materials Project"}], "energy_above_that_mixture_meV_per_atom": 104}, "measured": ["Measured on RhP (phase not stated): band gap 0 eV (a metal, no gap)."], "notes_on_the_results": {"notes": ["Through its 6 P, Rh shares faces with 2 Rh, edges with 6 Rh, and corners with 12 Rh (Rh–P–Rh 123 to 133°).", "The relaxed crystal is itself among the listed phases, one built by analogy.", "No lower state came from starting with parallel spins."]}, "run_times": {"relaxation_and_ground_state": ["The learned potential PET-MAD, first guess at the structure, which DFT may not use (8 atoms): 20 s on 4 vCPUs (AMD EPYC).", "r²SCAN single point, 5 runs (8 atoms): from 6 s (300 k-points, light settings) to 16 s (770 k-points) on 4 vCPUs, summing to 57 s.", "r²SCAN relaxation, 2 runs (8 atoms): 7 s (350 k-points, 6 steps) and 9 s (770 k-points, 4 steps) on 16 vCPUs.", "r²SCAN single point with band energies (8 atoms, 400 k-points, bands at 312 k-points): 14 s on 16 vCPUs (Intel Xeon).", "Together these used 13 vCPU-minutes."]}}